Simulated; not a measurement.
{"formula": "Rb3LiU3Se8", "space_group": "R-3m", "property": "effective masses", "method": {"name": "r²SCAN+rVV10 without spin–orbit coupling or phonons, as the bare bands' conductivity masses, averaged over each edge's carriers at 300 K", "program": "The DFT code and BoltzTraP2 26.3.1"}, "notes": ["A carrier's mass is the harmonic mean over directions.", "The distance to the next band is the least at one k-point, among the states within 0.1 eV of the edge.", "A density-of-states mass is that of one band with both spins which would hold as many carriers.", "Spin–orbit coupling splits a degenerate valence top, and can make the holes' density-of-states mass lighter.", "The moments are held in their order, which a real crystal may have lost at 300 K. Another order, even of nearly the same energy, can halve or double a heavy mass.", "Values are capped at 50 mₑ. A heavier mass is only rough, and the interpolation's noise can make it far too light.", "In reality an actinide's 5f bands are much changed by spin–orbit coupling and by correlation, which are left out, so the figures for any edge that is made of them are only a rough guide.", "Coordinates of k are in the reciprocal axes of the conventional cell.", "The remaining notes are on the crystal's structure and ground state.", "A partly filled 5f shell has several states in r²SCAN, and a calculation can end in one that is up to 0.1 eV per atom above the lowest, with another gap and another ranking of the magnetic orders.", "The ground state's moments on uranium are the spins alone, without the orbital moments that spin–orbit coupling brings. The real moments on uranium, and their order, may be quite different, or they may vanish.", "r²SCAN puts the filled 5f levels of uranium too high and the empty ones too low, so the real gap may be much wider than r²SCAN's.", "r²SCAN+rVV10 can choose the wrong magnetic order, or give one to a crystal that really has none."], "caution": "Some of these results are doubtful; see the notes after them.", "values": {"electron_mass_mₑ": 4.9, "electron_masses_by_direction_mₑ": {"in the ab plane": 3.3, "along c": "over 50"}, "electron_density_of_states_mass_mₑ": 6.8, "effective_density_of_conduction_states_at_300_K_per_cm3": 4.5e+20, "conduction_bottom_at": "near k = (0.32, 0.32, 0)", "distance_to_the_next_conduction_band_of_its_spin_eV": 0.02, "distance_to_the_conduction_bottom_of_the_other_spin_eV": 0.97, "hole_mass_mₑ": 5.5, "hole_masses_by_direction_mₑ": {"in the ab plane": 3.7, "along c": "over 50"}, "hole_density_of_states_mass_mₑ": 6.0, "effective_density_of_valence_states_at_300_K_per_cm3": 3.7e+20, "valence_top_at": "Γ", "distance_to_the_next_valence_band_of_its_spin_eV": 0.0, "distance_to_the_valence_top_of_the_other_spin_eV": 0.98}, "structure": {"cell": {"a": 8.366, "c": 23.725}, "sites": [["Rb", "9d", 0.5, 0, 0.5], ["Li", "3a", 0, 0, 0], ["U", "9e", 0.5, 0, 0], ["Se", "6c", 0, 0, 0.2664], ["Se", "18h", 0.1608, 0.8392, 0.6028]], "relaxed_in": "r²SCAN+rVV10", "starting_structure": "a calculated one from the Alexandria database"}, "ground_state": {"method": "r²SCAN+rVV10", "program": "dft", "energy_above_hull_meV_per_atom": 34, "magnetic_order": "ferromagnetic", "kind_of_order_is_decided_in_this_method": false}, "notes_on_the_results": {"notes": ["Electrons, whose edge lies at a point near k = (0.32, 0.32, 0): 3.27 mₑ in the ab plane and 1000 along c, with a harmonic mean of 4.89. Their density-of-states mass, that of one band with both spins which would hold as many carriers as all their valleys do, is 6.80 mₑ. At the edge's own wavevector, the next band of its spin lies 0.12 eV higher. Among the states within 0.1 eV of the edge, that vertical distance falls to about 0.02 eV. The other spin's edge lies about 0.97 eV higher.", "Holes, whose edge lies at Γ: 3.66 mₑ in the ab plane and 310 along c, with a harmonic mean of 5.46. Their density-of-states mass, that of one band with both spins which would hold as many carriers as all their valleys do, is 6.00 mₑ. Two bands of one spin meet at the edge, to within 5 meV. The other spin's edge lies about 0.98 eV lower.", "HSE06 puts the conduction bottom at zone-boundary point k = (0.5, 0, 0.5), so the electrons' masses may differ from these.", "HSE06 puts the valence top at zone-boundary point k = (0, 0.5, 1), so the holes' masses may differ from these.", "The gap of these bands, 0.50 eV, is well under HSE06's, 2.24, so their edges may be other states than the real ones, or have other shapes.", "The remaining notes are on the crystal's structure and ground state.", "The magnetic order is undecided, since the lowest states are too close to rank with confidence."], "on_the_method": {"known_error": "We have no test on magnets or on bands as narrow as its electrons' and holes', whose masses depend strongly on the functional, and whose real carriers often hop as small polarons."}}, "run_times": {"this_property": ["r²SCAN+rVV10 single point with band energies, 6 runs (15 atoms, 98 k-points, spin-polarised): from 12 s (bands at 19 k-points) to 6.3 min (bands at 320 k-points) on 16 vCPUs, summing to 8.9 min.", "BoltzTraP2, band interpolation and Boltzmann transport (15 atoms, 10 bands, 342 irreducible k-points): 4 s on 4 vCPUs (AMD EPYC).", "Together these used 2.4 vCPU-hours."]}}